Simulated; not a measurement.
{"formula": "RbBiBe2Cl8", "space_group": "R-3", "property": "orbital make-up of the electronic states", "method": {"name": "r²SCAN+rVV10, with Löwdin's projections of the states", "program": "our DFT code", "known_error": "In our tests on 61 crystals, our DFT code and VASP agreed within 0.05 eV on a centre and 1 point on a share nine times in ten, but another choice of orbitals often changes a share by 10 to 60% of itself, and typically moves a centre by 0.1 eV, or by 0.3 for an early metal's d and 0.7 for a metal's p."}, "notes": ["Our DFT code projects the states on free atoms' orbitals, made orthogonal by Löwdin's method, and our own script averages over energy, so counts and shares are approximate.", "A shell's centre is the mean energy of the middle 80% of its filled states, over all its element's atoms, and its marks are the means around their 10% and 90% points. Its count includes its share of the bonds, so a formally empty shell has one too.", "Energies are from the valence-band top, and states are counted down to −17 eV. A shell may have gaps between its marks, so its centre is a mean and needn't be a level. Weight in a distant band can pull a mark far out, and the centre too.", "The shares of the highest filled and the lowest empty state are means over any states that are degenerate with them. Those within 0.3 eV can differ, since a flatter band nearby can outweigh that state.", "The rest of the states lies in shells that aren't named, such as most elements' outer s, or in no orbital, as between the atoms. Most metals' empty p shells aren't projected on, so their neighbours' counts and shares take in part of that weight.", "These states are calculated without spin–orbit coupling, which would split Bi 6p and Rb 4p.", "The remaining notes are on the crystal's structure and ground state.", "Without spin–orbit coupling, the gap in r²SCAN+rVV10 of a compound of Pb, Bi or Po can be far wider than the real one, as it is in PbTe and Bi₂Te₃.", "With spin–orbit coupling a gap in r²SCAN+rVV10 is usually too narrow, so it needn't be nearer the real one than the gap without."], "values": {"filled_shells": {"Rb 4p": {"electrons_per_atom": 6.0, "centre_eV": -8.61, "lower_mark_eV": -8.7, "upper_mark_eV": -8.6}, "Bi 6s": {"electrons_per_atom": 2.0, "centre_eV": -9.31, "lower_mark_eV": -12.6, "upper_mark_eV": -2.1}, "Bi 6p": {"electrons_per_atom": 1.8, "centre_eV": null, "lower_mark_eV": null, "upper_mark_eV": -2.2}, "Cl 3p": {"electrons_per_atom": 5.4, "centre_eV": -1.95, "lower_mark_eV": -4.0, "upper_mark_eV": -0.5}}, "shares_within_0.3_eV_of_the_valence_band_top_percent": {"Cl 3p": 97, "Bi 6s": 1, "the rest": 2}, "shares_within_0.3_eV_of_the_conduction_band_bottom_percent": {"Bi 6p": 63, "Cl 3p": 21, "the rest": 15}, "shares_of_the_highest_filled_state_percent": {"Cl 3p": 98, "the rest": 2}, "shares_of_the_lowest_empty_state_percent": {"Bi 6p": 63, "Cl 3p": 19, "the rest": 18}}, "structure": {"cell": {"a": 6.155, "c": 26.958}, "sites": [["Rb", "3a", 0, 0, 0], ["Bi", "3b", 0, 0, 0.5], ["Be", "6c", 0, 0, 0.2532], ["Cl", "6c", 0, 0, 0.3248], ["Cl", "18f", 0.0209, 0.3238, 0.774]], "relaxed_in": "r²SCAN+rVV10", "starting_structure": "a calculated one from the Alexandria database"}, "ground_state": {"method": "r²SCAN+rVV10", "program": "our DFT code", "energy_above_hull_meV_per_atom": 25, "magnetic_order": "none"}, "notes_on_the_results": {"notes": ["Part of Bi 6p lies far down, among the s bands, which pull its lower mark down to −13.9 eV, and can pull its centre too, which comes out at −4.81 eV, so neither is given as a value.", "The highest energy at which Rb 4p holds most of the states is −8.51 eV, and the next band begins 3.65 eV above that."]}, "run_times": {"this_property": ["Our DFT code, r²SCAN+rVV10 single point with density of states (12 atoms, 5×5×5 k-mesh, 11×11×11 k-mesh for the density of states): 50 s on 16 vCPUs (Intel Xeon)."]}}